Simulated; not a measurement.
{"step": "CH2CCHCCH* → CH2CCHCC* + H*", "face": "RhAl(110)", "about": "Part of a network of reactions for the thermal atomic layer deposition of RhAl on itself. The slab was cut from the crystal at rev-vdW-DF2's lattice (a = 2.990 Å), and is 6.4 Å thick, with its lowest 50% of atoms held and Al and Rh outermost. In rev-vdW-DF2 it had the lowest surface energy of 8 endings of 5 low-index faces that aren't polar, each in its smallest cell, at chemical potentials midway between those of the film's equilibria with its two neighbouring solids. In rev-vdW-DF2's tests of this slab with Cl, CO and an adatom, a finer k-mesh than the energies' moved an energy of adsorption by up to 0.04 eV (2.3%), a wider cell (where the site was the same) by 0.009 eV (0.5%), and more held layers by 0.06 eV (3.7%), where the percentages are of those energies' mean size.", "method": "Plane-wave PAW DFT in our DFT code. rev-vdW-DF2 made the structures and vibrations, from starts that learned potentials proposed, and r²SCAN+rVV10, optB88-vdW and RPBE are single points on those structures. optB88-vdW is close kin to rev-vdW-DF2, so their agreement shows little, and RPBE has no dispersion, so it binds large fragments too weakly. A star marks what is adsorbed. Each fragment is alone in its cell on a clean face, where a film that grows is crowded and rough. Energies are electronic, with no zero-point energy unless they say so. The slab is Al32Rh32, with its lowest 32 atoms held, in a cell of 1.01 nm² by 22.5 Å, with a dipole correction. Its k-mesh is 2×2 shifted for structures and 3×3 for energies, which are extrapolated from a Gaussian smearing of 0.2 eV. Each energy had a search for lower electronic states. rev-vdW-DF2's also tested for a magnet, and the other methods have spin only where it found one. Wavenumbers are with the slab held still, so by the reduced mass the stretch of a bond to one of its atoms is too low, by up to about half where that atom is much the lighter. Reactants and products are each at their lowest found, and apart, from runs that aren't among those timed here. Free molecules and solids were relaxed in rev-vdW-DF2 too, in cells and meshes of their own, and each method has one cutoff for them and the slab. Atoms count as bonded within 1.22 times the sum of their covalent radii plus 0.1 Å, and hollows of different stacking aren't told apart.", "search": "The learned potential PET-MAD began 18 scans and 40 guesses with the bonds half made, and refined the lowest, which it also tried at 24 other places. Another learned potential climbed from 32 copies of the lowest tops. DFT tried 3 of the lowest paths, and a lower one may exist. Moves between sites and conformers are taken to be faster than the step. One calculator jumped between all these structures, which is the likely cause of any warning on its trajectory's energy.", "known_errors": ["Against 15 barriers of small molecules on Ru, Rh, Ir and NiAl, derived from measurements (three are those of functionals that match molecular beams, one of them RPBE), the mean absolute error was 0.41 eV (46% of the mean size) in rev-vdW-DF2, 0.50 (55%) in r²SCAN+rVV10, 0.35 (39%) in optB88-vdW and 0.16 (18%) in RPBE. On average rev-vdW-DF2 put the 7 from the gas 0.56 eV (77%) too low, the 5 splittings on the surface 0.29 eV (31%) too low and the 3 recombinations 0.28 eV (22%) too high. In rev-vdW-DF2, 29 differences between them of over 0.2 eV (0.87 on average) were 58% off, and 86% had the right sign. So rev-vdW-DF2 missed our pass mark (0.2 eV and 25%, with differences under 50% off and 85% right in sign). RPBE met it. Trends between faces are barely tested. No measured case had a halogen, a precursor or a large ligand, or was on Mo or a silicide.", "A random 162 steps were searched again on PET-MAD alone, about three times as hard and from another seed. In rev-vdW-DF2 its top was over 0.1 eV lower (about 14% of a typical barrier) in 24, and that much higher in 11. Only 10 of the lower ones were converged saddles that lead to the products, and those were at most 0.5 eV lower.", "As a test of the program alone, VASP made r²SCAN+rVV10 single points on the same structures for 1099 steps of smaller fragments without spin. Its barriers differed from our DFT code's by a mean 0.004 eV (0.6% of their mean size), and by at most 0.03."], "outcome": "The top is a saddle that was converged on DFT's forces, with a negative curvature along its mode. DFT relaxations from its two sides gave the structures before and after it. Those could stop at 0.05 eV/Å, so either may be a shelf and no true minimum.", "top_above_the_reactants_eV": {"rev-vdW-DF2": 1.17, "r²SCAN+rVV10": 1.25, "optB88-vdW": 1.15, "RPBE": 1.21, "range": "0.10 eV, 8% of their mean size (0.10 eV without RPBE)"}, "top_above_the_free_molecule_eV": {"rev-vdW-DF2": -2.14, "r²SCAN+rVV10": -2.44, "optB88-vdW": -1.96, "RPBE": -0.67, "range": "1.77 eV, 98% of their mean size (0.48 eV without RPBE)", "signs": "agree"}, "reaction_energy_eV": {"rev-vdW-DF2": 0.51, "r²SCAN+rVV10": 0.54, "optB88-vdW": 0.49, "RPBE": 0.56, "range": "0.07 eV, 13% of their mean size (0.05 eV without RPBE)", "signs": "agree"}, "rates": {"about": "By transition-state theory, at kT/h over the highest in free energy of the top and the two sides, with no tunnelling, diffusion or count of equivalent paths. Where two fragments meet, a constant is per site, and is to be multiplied by both coverages. The adsorbate's atoms vibrate harmonically on a rigid slab, with imaginary modes and those under 50 cm⁻¹ raised to that, which understates the entropy of what is loosely bound.", "°C": [200, 300, 400], "forward": {"rev-vdW-DF2_zero_point_change_to_the_top_eV": -0.15, "rev-vdW-DF2_prefactor_over_the_top_at_300_°C_per_s": "1.1e+13", "log10_rate_constant_per_s": {"rev-vdW-DF2": [2.1, 4.1, 5.5], "r²SCAN+rVV10": [1.3, 3.4, 4.9], "optB88-vdW": [2.3, 4.2, 5.6], "RPBE": [1.7, 3.7, 5.2], "range": [1.0, 0.8, 0.7], "range_without_RPBE": [1.0, 0.8, 0.7]}}, "backward": {"rev-vdW-DF2_zero_point_change_to_the_top_eV": -0.01, "rev-vdW-DF2_prefactor_over_the_top_at_300_°C_per_s": "9.9e+12", "log10_rate_constant_per_s": {"rev-vdW-DF2": [6.0, 7.2, 8.1], "r²SCAN+rVV10": [5.5, 6.9, 7.8], "optB88-vdW": [6.0, 7.2, 8.1], "RPBE": [6.1, 7.3, 8.2], "range": [0.6, 0.4, 0.4], "range_without_RPBE": [0.5, 0.3, 0.3]}}, "from_the_gas": {"about": "Of an ideal gas that is trapped at every collision, and then either leaves or takes this step, on 15 sites a nm².", "collisions_per_site_and_s_at_10_Pa": [10000.0, 9200.0, 8500.0], "log10_chance_per_collision": {"rev-vdW-DF2": [0.0, 0.0, 0.0], "r²SCAN+rVV10": [0.0, 0.0, 0.0], "optB88-vdW": [0.0, 0.0, 0.0], "RPBE": [0.0, -0.4, -1.2], "range": [0.0, 0.4, 1.2], "range_without_RPBE": [0.0, 0.0, 0.0]}}}, "in_rev-vdW-DF2": {"apart": {"CH2CCHCCH*": "C to 1 Al and 2 Rh; C to 1 Al and 1 Rh (×2); C to 1 Al; C to 1 Rh", "CH2CCHCC*": "C to 1 Al and 2 Rh; C to 1 Al and 1 Rh (×2); C to 1 Al; C to 1 Rh", "H*": "H to 1 Al and 2 Rh"}, "along_the_path": {"before": {"eV_against_the_top_on_the_structures_mesh": -1.14, "parting_C1–H2_Å": 1.1, "bonded": "C to 1 Al and 2 Rh; C to 1 Al and 1 Rh (×2); C to 1 Al; C to 1 Rh"}, "top": {"eV_against_the_top_on_the_structures_mesh": 0.0, "parting_C1–H2_Å": 1.61, "bonded": "C to 1 Al and 2 Rh; H to 1 Rh; C to 1 Al and 1 Rh (×2); C to 1 Al; C to 1 Rh"}, "after": {"eV_against_the_top_on_the_structures_mesh": -0.6, "parting_C1–H2_Å": 3.03, "bonded": "C to 1 Al and 2 Rh; H to 2 Rh; C to 1 Al and 1 Rh (×2); C to 1 Al; C to 1 Rh"}}, "at_the_top": {"bonds_to_the_slab_Å": {"C1–Al(s)": [2.02], "C1–Rh(s)": [2.19, 2.24], "H2–Rh(s)": [1.65], "C3–Rh(s)": [2.08], "C3–Al(s)": [2.35], "C4–Al(s)": [2.32], "C6–Al(s)": [2.03], "C6–Rh(s)": [2.33], "C7–Rh(s)": [2.27]}, "own_bonds_Å": {"C1–C3": 1.37, "C3–C4": 1.38, "C4–H5": 1.1, "C4–C6": 1.47, "C6–C7": 1.41, "C7–H8": 1.1, "C7–H9": 1.09}, "bader_charge_e": -1.94, "bader_charges_e": {"C1": -0.71, "H2": -0.01, "C3": -0.37, "C4": -0.18, "H5": 0.05, "C6": -0.65, "C7": -0.12, "H8": 0.02, "H9": 0.03}, "work_function_eV": {"clean": 5.05, "with_it": 4.69}, "d_band_centre_of_the_bonded_atoms_when_clean_eV": -1.61, "largest_move_of_a_slab_atom_Å": 0.45, "wavenumbers_cm-1": "822i 166 210 218 304 328 344 383 430 440 497 505 603 720 778 894 905 1029 1125 1209 1314 1442 1553 1738 2986 2994 3074", "structure_Å": "C1 0.00 0.00 1.41; H2 1.11 1.16 1.49; C3 0.53 -1.25 1.58; C4 1.47 -2.11 2.11; H5 2.05 -1.80 3.00; C6 1.57 -3.50 1.64; C7 2.57 -4.36 2.15; H8 3.32 -3.98 2.84; H9 2.36 -5.43 2.24; Al(s) -1.52 0.91 0.42; Rh(s) 1.31 0.88 -0.11; Rh(s) -0.51 -1.46 -0.22; Al(s) 2.21 -1.61 -0.03; Al(s) 0.31 -3.99 0.12; Rh(s) 3.03 -4.09 -0.06"}}, "notes": ["No barrier was sought between the gas and its adsorbed state."], "run_times": ["a search for a fragment's poses with the learned potential PET-MAD (73 atoms): 276 s on 16 vCPUs (AMD EPYC).", "a search for a step's saddles with the learned potential PET-MAD (73 atoms): 330 s on 16 vCPUs (Intel Xeon).", "rev-vdW-DF2 search for a saddle and its ends in our DFT code, with the learned potential PET-MAD choosing the steps, 2 runs (73 atoms): 720 to 856 s each on 16 vCPUs (Intel Xeon).", "rev-vdW-DF2 relaxation of a slab in our DFT code (64 atoms): 21 s on 16 vCPUs (AMD EPYC).", "rev-vdW-DF2 single point on a slab in our DFT code, with a search for lower electronic states, 3 runs (64 to 73 atoms): 12 to 191 s each on 16 vCPUs (AMD EPYC, Intel Xeon).", "r²SCAN+rVV10 single point on a slab in our DFT code, with a search for lower electronic states, 2 runs (64 to 73 atoms): 55 to 193 s each on 16 vCPUs (AMD EPYC).", "optB88-vdW single point on a slab in our DFT code, with a search for lower electronic states, 2 runs (64 to 73 atoms): 19 to 28 s each on 16 vCPUs (AMD EPYC).", "RPBE single point on a slab in our DFT code, with a search for lower electronic states, 2 runs (64 to 73 atoms): 16 to 43 s each on 16 vCPUs (AMD EPYC, Intel Xeon).", "searches for saddles and their ends with a learned potential, and not DFT (73 atoms): 15 s on one shared H100.", "rev-vdW-DF2 force constants of an adsorbate by finite differences in our DFT code, 2 runs (73 atoms): 197 to 340 s each on 16 vCPUs (AMD EPYC)."]}